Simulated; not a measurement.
{"formula": "Tl3Mg2NiF9", "space_group": "P-3m1", "property": "effective masses", "method": {"name": "r²SCAN+U without spin–orbit coupling or phonons, as the bare bands' conductivity masses, averaged over each edge's carriers at 300 K", "program": "The DFT code and BoltzTraP2 26.3.1"}, "notes": ["A carrier's mass is the harmonic mean over directions.", "The distance to the next band is the least at one k-point, among the states within 0.1 eV of the edge.", "The masses are averaged over magnetic domains.", "Spin–orbit coupling on its heavy atoms can change the masses markedly.", "The moments are held in their order, which a real crystal may have lost at 300 K. Another order, even of nearly the same energy, can halve or double a heavy mass.", "These masses can depend strongly on the U, and with the same U two codes differed by a quarter in one of our tests. Real carriers in such a crystal may hop as small polarons, which are left out.", "The remaining notes are on the crystal's structure and ground state.", "In our tests on five chlorides and bromides, the gap in r²SCAN with a U was up to 1.5 eV too narrow. We have tested no fluoride, whose gap may be several eV too narrow.", "r²SCAN+U can choose the wrong magnetic order, or give one to a crystal that really has none."], "caution": "Some of these results are doubtful; see the notes after them.", "structure": {"cell": {"a": 5.774, "c": 7.074}, "sites": [["Tl", "1a", 0, 0, 0], ["Tl", "2d", "1/3", "2/3", 0.3369], ["Mg", "2d", "1/3", "2/3", 0.8362], ["Ni", "1b", 0, 0, 0.5], ["F", "3e", 0.5, 0, 0], ["F", "6i", 0.1674, 0.8326, 0.6679]], "relaxed_in": "r²SCAN+U (U = 2.4 eV on Ni)", "starting_structure": "a calculated one from the Alexandria database"}, "values": {"electron_mass_mₑ": 7.3, "electron_masses_by_direction_mₑ": {"in the ab plane": 5.7, "along c": 18}, "electron_density_of_states_mass_mₑ": 7.2, "effective_density_of_conduction_states_at_300_K_per_cm3": 4.9e+20, "distance_to_the_next_conduction_band_of_its_spin_eV": 0.0, "hole_mass_mₑ": 1.9, "hole_masses_by_direction_mₑ": {"in the ab plane": 1.9, "along c": 1.9}, "hole_density_of_states_mass_mₑ": 6.9, "effective_density_of_valence_states_at_300_K_per_cm3": 4.6e+20, "distance_to_the_next_valence_band_of_its_spin_eV": 0.0}, "ground_state": {"method": "r²SCAN+U", "program": "dft", "energy_above_hull_meV_per_atom": 2, "magnetic_order": "antiferromagnetic", "kind_of_order_is_decided_in_this_method": false}, "notes_on_the_results": {"notes": ["The magnetic cell is twice as large as the crystal's primitive cell. That folds the bands, so the next band can be the same one, brought from another wavevector.", "The remaining notes are on the crystal's structure and ground state.", "The magnetic order is undecided, since the lowest states are too close to rank with confidence.", "The gap depends on the order: in r²SCAN+U and on the same k-points, another state, with a net moment of 2.0 μB per formula unit, has a gap that is 0.12 eV narrower."], "on_the_method": {"known_error": "We have no test on magnets or on bands as narrow as its electrons', whose masses depend strongly on the functional and the U, and whose real carriers often hop as small polarons."}}, "run_times": {"this_property": ["r²SCAN+U single point with band energies, 9 runs (30 atoms, 144 k-points, spin-polarised): from 21 s (bands at 1 k-point) to 2.0 min (bands at 272 k-points) on 16 vCPUs (AMD EPYC), summing to 12 min.", "BoltzTraP2, band interpolation and Boltzmann transport (30 atoms, 16 bands, 829 irreducible k-points): 32 s on 4 vCPUs (AMD EPYC).", "Together these used 3.4 vCPU-hours."]}}